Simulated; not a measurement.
{"formula": "La3Zn4Ge4", "space_group": "Immm", "property": "electric field gradients and quadrupole couplings", "method": {"name": "r²SCAN", "program": "dft", "known_error": "In our tests on 74 crystals, 83 quadrupole couplings of various elements lay typically 10% from the measured ones, and within 25% four times in five, though small ones can be far off."}, "notes": ["The gradients are for atoms at rest. Vzz is the tensor's principal value of largest size. A coupling is the size of eQVzz/h, for the isotope's tabulated quadrupole moment Q (Stone, IAEA, INDC(NDS)-0833, 2021). A site's number counts its element's sites in the structure's order."], "values": {"sites": {"La1": {"Vzz_1e21_V_per_m2": -4.94, "asymmetry": 0.5, "Vzz_axis": "along c", "isotope": "139La", "quadrupole_coupling_size_MHz": 24.6, "highest_NQR_line_MHz": 5.14}, "La2": {"Vzz_1e21_V_per_m2": -4.8, "asymmetry": 0.34, "Vzz_axis": "along a", "isotope": "139La", "quadrupole_coupling_size_MHz": 23.9, "highest_NQR_line_MHz": 5.06}, "Zn1": {"Vzz_1e21_V_per_m2": -2.61, "asymmetry": 0.26, "isotope": "67Zn", "quadrupole_coupling_size_MHz": 7.71, "highest_NQR_line_MHz": 2.28}, "Zn2": {"Vzz_1e21_V_per_m2": 0.59, "asymmetry": 0.19, "isotope": "67Zn", "quadrupole_coupling_size_MHz": 1.74, "highest_NQR_line_MHz": 0.519}, "Ge1": {"Vzz_1e21_V_per_m2": 8.06, "asymmetry": 0.62, "isotope": "73Ge", "quadrupole_coupling_size_MHz": 38.2, "highest_NQR_line_MHz": 6.17}, "Ge2": {"Vzz_1e21_V_per_m2": 3.02, "asymmetry": 0.35, "isotope": "73Ge", "quadrupole_coupling_size_MHz": 14.3, "highest_NQR_line_MHz": 2.36}}}, "structure": {"cell": {"a": 4.293, "b": 4.342, "c": 25.183}, "sites": [["La", "2a", 0, 0, 0], ["La", "4j", 0.5, 0, 0.146], ["Zn", "4i", 0, 0, 0.25], ["Zn", "4j", 0.5, 0, 0.4048], ["Ge", "4i", 0, 0, 0.4505], ["Ge", "4j", 0.5, 0, 0.3074]], "relaxed_in": "r²SCAN", "starting_structure": "a calculated one from the Open Quantum Materials Database"}, "ground_state": {"method": "r²SCAN", "program": "dft", "energy_above_hull_meV_per_atom": 0, "magnetic_order": "none"}, "notes_on_the_results": {"notes": ["At Zn1, Zn2, Ge1 and Ge2, a coarser mesh of k-points may change the gradient by up to a quarter, or by 0.04 × 10²¹ V/m² where it is small."]}, "run_times": {"this_property": ["r²SCAN single point with electric field gradients (11 atoms, 880 k-points): 15 s on 16 vCPUs (AMD EPYC).", "r²SCAN single point with electric field gradients (11 atoms, 400 k-points): 36 s on 4 vCPUs (AMD EPYC).", "Together these used 6.4 vCPU-minutes."]}}